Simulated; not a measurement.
{"formula": "La4IrPSe2", "space_group": "P2/m", "property": "Bader charges", "method": {"name": "r²SCAN+rVV10, with Bader's analysis of the density", "program": "our DFT code", "known_error": "In our tests on over 100 crystals, our DFT code's and VASP's mean charges of an element differed by 0.01 e in the median, and by about 0.3 e at most, in perchlorates, where our DFT code's match a calculation with all the electrons."}, "notes": ["A Bader charge is not an oxidation state: in a salt it's usually smaller, and in an alloy it also counts how the atoms share the space.", "Our own script averages the atoms' charges, and gives any maximum of the density on a bond between two like atoms of a non-metal or metalloid to those atoms.", "Electrons between the atoms, as in an electride, count as an atom's unless the density has a maximum there.", "The values leave out spin–orbit coupling."], "values": {"mean_charges_e": {"La": 1.61, "Ir": -1.9, "P": -1.79, "Se": -1.37}, "mean_basin_volumes_Å3": {"La": 22.6, "Ir": 33.5, "P": 31.9, "Se": 34.0}}, "structure": {"cell": {"a": 7.383, "b": 4.238, "c": 7.502, "beta": 107.73}, "sites": [["La", "2m", 0.2436, 0, 0.776], ["La", "2n", 0.2436, 0.5, 0.2334], ["Ir", "1a", 0, 0, 0], ["P", "1e", 0.5, 0.5, 0], ["Se", "1f", 0, 0.5, 0.5], ["Se", "1g", 0.5, 0, 0.5]], "relaxed_in": "r²SCAN+rVV10", "starting_structure": "a calculated one from the Alexandria database"}, "ground_state": {"method": "r²SCAN+rVV10", "program": "our DFT code", "energy_above_hull_meV_per_atom": 48, "magnetic_order": "none"}, "run_times": {"this_property": ["Our DFT code, r²SCAN+rVV10 single point with Bader charges (8 atoms, 384 k-points): 19 s on 16 vCPUs (AMD EPYC)."]}}